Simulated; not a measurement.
{"formula": "Ag2ZnSiS4", "space_group": "Pc", "property": "point defect", "of": {"defect": "Li on Zn's site"}, "method": {"name": "r²SCAN supercell at one k-point, searched from several starting structures in PBEsol, corrected for its size, and set against HSE06's band edges", "program": "VASP 6.6.1, with our DFT code for the band edges and the permittivity, and pydefect 0.10.1 for the correction", "known_error": "Twenty-four acceptors' levels were 0.26 eV from measured ones on average, and mostly too deep; formation energies were 0.5 eV off for Schottky and Frenkel pairs, nearly all in halides, and a like calculation of neutral oxygen vacancies was 0.8 eV off."}, "notes": ["Charges from +1 to −1 were calculated, in a supercell of 64 atoms whose images lie 12.1 Å apart. There, at one mean-value k-point, away from Γ, VASP relaxed eight defect structures with PBEsol, and then, with r²SCAN, the best at each charge that the defect held. A relaxation stops, often at its first step in the second functional, once it is predicted to gain under 4 meV more in the first or 8 meV in the second, and that gain is counted. One that runs out of steps may have up to 50 meV left. The size correction (after Kumagai and Oba) uses a static permittivity of 8.5 to 8.7 by axis.", "The remaining notes are on the crystal's structure and ground state.", "r²SCAN puts Cu's and Ag's filled d levels too high, so such a compound's gap is typically 0.6 to 1.1 eV too narrow, and can close."], "caution": "Some of these results are doubtful; see the notes after them.", "structure": {"cell": {"a": 6.427, "b": 6.553, "c": 10.163, "beta": 128.8}, "sites": [["Ag", "2a", 0, 0.1536, 0], ["Ag", "2a", 0.234, 0.3205, 0.7475], ["Zn", "2a", 0.7418, 0.3142, 0.242], ["Si", "2a", 0.4979, 0.184, 0.4951], ["S", "2a", 0.1529, 0.1994, 0.4816], ["S", "2a", 0.4096, 0.3156, 0.2733], ["S", "2a", 0.6124, 0.1265, 0.0075], ["S", "2a", 0.8166, 0.3406, 0.7188]], "relaxed_in": "r²SCAN", "starting_structure": "a calculated one from the Materials Project"}, "values": {"host_band_gap_eV": 2.95, "stable_charges": [0, -1], "transition_levels": [{"charges": "0/-1", "above_valence_band_eV": 0.17, "below_conduction_band_eV": 2.78, "kind": "shallow acceptor"}], "formation_energy_with_fermi_level_at_valence_band_top_eV": {"+1": 0.97, "0": 0.96, "-1": 1.13}, "formation_energy_with_fermi_level_in_mid_gap_eV": -0.35, "growth_for_these_energies": {"favours_the_defect": "most", "chemical_potentials_from_elements_at_0_K_eV": {"Li": -2.53, "Zn": -2.09}, "in_equilibrium_with": ["elemental S", "solid SiS₂ from the Materials Project", "solid Ag₁₀Si₃S₁₁ from the Materials Project", "solid Li₂ZnSiS₄ from OQMD"]}}, "ground_state": {"method": "r²SCAN", "program": "our DFT code", "energy_above_hull_meV_per_atom": 0, "magnetic_order": "none"}, "notes_on_the_results": {"notes": ["Aligned by the mean electrostatic potential, HSE06's valence-band top lies 0.52 eV below r²SCAN's, and its conduction-band bottom 0.20 eV above r²SCAN's, whose gap is 2.24 eV with the supercell's settings. Unless it is said below, a deep level stays put while those edges move, so its depth changes by that edge's shift.", "The level (0/−1) is shallow: no deeper state of its hole was found by a search that began in PBEsol, and a hydrogen-like model with a calculated band mass of 0.93 free-electron masses binds it by roughly 0.17 eV. No positive state was found to be stable in the gap (though +1 misses by only 0.01 eV).", "At a charge of −1, it has 4 S at 2.37 to 2.40 Å, where Zn had 4 S at 2.32 to 2.36 Å.", "At a charge of +1 it or the atoms near it can rearrange, but the best such structure that was found misses being stable by 0.01 eV where it comes nearest: it has 4 S at 2.28 to 2.46 Å, where Zn had 4 S at 2.32 to 2.36 Å, and lies 0.6 Å off the site, and 2 S atoms have moved 0.8 to 0.9 Å off their sites.", "With the Fermi level less than 1.82 eV below the conduction-band bottom its energy is below zero, so it would form until it had pushed the Fermi level back.", "Only the nearest neighbours are listed, so longer bonds may be left out. HSE06 often makes so wide a gap too narrow, by a few tenths of an eV or, in the widest, by over 2 eV, so levels may lie further from one edge or both than is given, and one just inside the true gap may be missed. The edges' error also passes into the formation energies of charged states, and of those with a shallow or localised carrier."]}, "run_times": {"this_property": ["Our DFT code, r²SCAN single point (16 atoms, 36 k-points): 14 s on 4 vCPUs (AMD EPYC).", "Our DFT code, HSE06 single point with band energies (16 atoms, 36 k-points, bands at 1 k-point): 2.1 min on 16 vCPUs (AMD EPYC).", "Our DFT code, r²SCAN single point with band energies (16 atoms, 60 k-points, bands at 4 k-points): 22 s on 4 vCPUs (AMD EPYC).", "Our DFT code, r²SCAN DFPT Γ-point phonons, permittivity and Born charges with their ground state (16 atoms, 48 k-points, further k-points of its own for the field's response): 1.8 min on 16 vCPUs (AMD EPYC).", "pydefect, finite-size charge corrections, 7 runs: 2 s each on 4 vCPUs (AMD EPYC), summing to 14 s.", "Its runs, timed or not, include those on the perfect crystal, and any on an element, but not those behind its hull of competing phases."]}}